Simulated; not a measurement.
{"formula": "C17H13Cl2NO4", "space_group": "P-1", "property": "electric field gradients and quadrupole couplings", "method": {"name": "r²SCAN+rVV10", "program": "dft", "known_error": "In our tests on 74 crystals, 83 quadrupole couplings of various elements lay typically 10% from the measured ones, and within 25% four times in five, though small ones can be far off."}, "notes": ["The gradients are for atoms at rest. Vzz is the tensor's principal value of largest size. A coupling is the size of eQVzz/h, for the isotope's tabulated quadrupole moment Q (Stone, IAEA, INDC(NDS)-0833, 2021). A site's number counts its element's sites in the structure's order.", "Our tests had no ²H, and no ¹⁴N in a molecule. Where water or a CH₃, NH₃ or NH₄ group turns, a measured coupling is an average, and can be far smaller.", "The remaining notes are on the crystal's structure and ground state.", "In a crystal of molecules, the gap in r²SCAN+rVV10 was typically 35 to 45% narrower than by G₀W₀ in our tests."], "caution": "Some of these results are doubtful; see the notes after them.", "values": {"sites": {"C1": {"Vzz_1e21_V_per_m2": 1.7, "asymmetry": 0.27}, "C2": {"Vzz_1e21_V_per_m2": 3.06, "asymmetry": 0.82}, "C3": {"Vzz_1e21_V_per_m2": 3.79, "asymmetry": 0.28}, "C4": {"Vzz_1e21_V_per_m2": -2.97, "asymmetry": 0.19}, "C5": {"Vzz_1e21_V_per_m2": 2.33, "asymmetry": 0.21}, "C6": {"Vzz_1e21_V_per_m2": 2.66, "asymmetry": 0.29}, "C7": {"Vzz_1e21_V_per_m2": 3.13, "asymmetry": 0.64}, "C8": {"Vzz_1e21_V_per_m2": 3.18, "asymmetry": 0.98}, "C9": {"Vzz_1e21_V_per_m2": -1.66, "asymmetry": 0.65}, "C10": {"Vzz_1e21_V_per_m2": 2.89, "asymmetry": 0.71}, "C11": {"Vzz_1e21_V_per_m2": -3.08, "asymmetry": 0.96}, "C12": {"Vzz_1e21_V_per_m2": 3.77, "asymmetry": 0.75}, "C13": {"Vzz_1e21_V_per_m2": 3.19, "asymmetry": 0.15}, "C14": {"Vzz_1e21_V_per_m2": 0.81, "asymmetry": 0.17}, "C15": {"Vzz_1e21_V_per_m2": 2.88, "asymmetry": 0.06}, "C16": {"Vzz_1e21_V_per_m2": 4.98, "asymmetry": 0.11}, "C17": {"Vzz_1e21_V_per_m2": 3.39, "asymmetry": 0.43}, "H1": {"Vzz_1e21_V_per_m2": 2.73, "asymmetry": 0.03, "isotope": "2H", "quadrupole_coupling_size_MHz": 0.188, "highest_NQR_line_MHz": 0.143}, "H2": {"Vzz_1e21_V_per_m2": 2.81, "asymmetry": 0.07, "isotope": "2H", "quadrupole_coupling_size_MHz": 0.194, "highest_NQR_line_MHz": 0.149}, "H3": {"Vzz_1e21_V_per_m2": 2.42, "asymmetry": 0.22, "isotope": "2H", "quadrupole_coupling_size_MHz": 0.167, "highest_NQR_line_MHz": 0.135}, "H4": {"Vzz_1e21_V_per_m2": 2.87, "asymmetry": 0.07, "isotope": "2H", "quadrupole_coupling_size_MHz": 0.198, "highest_NQR_line_MHz": 0.152}, "H5": {"Vzz_1e21_V_per_m2": 2.73, "asymmetry": 0.07, "isotope": "2H", "quadrupole_coupling_size_MHz": 0.189, "highest_NQR_line_MHz": 0.145}, "H6": {"Vzz_1e21_V_per_m2": 2.85, "asymmetry": 0.08, "isotope": "2H", "quadrupole_coupling_size_MHz": 0.197, "highest_NQR_line_MHz": 0.152}, "H7": {"Vzz_1e21_V_per_m2": 2.79, "asymmetry": 0.03, "isotope": "2H", "quadrupole_coupling_size_MHz": 0.193, "highest_NQR_line_MHz": 0.146}, "H8": {"Vzz_1e21_V_per_m2": 2.85, "asymmetry": 0.03, "isotope": "2H", "quadrupole_coupling_size_MHz": 0.197, "highest_NQR_line_MHz": 0.149}, "H9": {"Vzz_1e21_V_per_m2": 2.74, "asymmetry": 0.08, "isotope": "2H", "quadrupole_coupling_size_MHz": 0.19, "highest_NQR_line_MHz": 0.146}, "H10": {"Vzz_1e21_V_per_m2": 2.86, "asymmetry": 0.03, "isotope": "2H", "quadrupole_coupling_size_MHz": 0.198, "highest_NQR_line_MHz": 0.15}, "H11": {"Vzz_1e21_V_per_m2": 2.7, "asymmetry": 0.08, "isotope": "2H", "quadrupole_coupling_size_MHz": 0.186, "highest_NQR_line_MHz": 0.143}, "H12": {"Vzz_1e21_V_per_m2": 2.82, "asymmetry": 0.03, "isotope": "2H", "quadrupole_coupling_size_MHz": 0.195, "highest_NQR_line_MHz": 0.148}, "H13": {"Vzz_1e21_V_per_m2": 2.83, "asymmetry": 0.07, "isotope": "2H", "quadrupole_coupling_size_MHz": 0.196, "highest_NQR_line_MHz": 0.15}, "O1": {"Vzz_1e21_V_per_m2": -14.1, "asymmetry": 0.11, "isotope": "17O", "quadrupole_coupling_size_MHz": 8.75, "highest_NQR_line_MHz": 2.62}, "O2": {"Vzz_1e21_V_per_m2": 16.6, "asymmetry": 0.53, "isotope": "17O", "quadrupole_coupling_size_MHz": 10.3, "highest_NQR_line_MHz": 2.94}, "O3": {"Vzz_1e21_V_per_m2": 15.8, "asymmetry": 0.78, "isotope": "17O", "quadrupole_coupling_size_MHz": 9.8, "highest_NQR_line_MHz": 2.69}, "O4": {"Vzz_1e21_V_per_m2": 15.6, "asymmetry": 0.35, "isotope": "17O", "quadrupole_coupling_size_MHz": 9.64, "highest_NQR_line_MHz": 2.82}, "N": {"Vzz_1e21_V_per_m2": -8.34, "asymmetry": 0.25, "isotope": "14N", "quadrupole_coupling_size_MHz": 4.12, "highest_NQR_line_MHz": 3.35}, "Cl1": {"Vzz_1e21_V_per_m2": 36.4, "asymmetry": 0.16, "Vzz_axis": "towards a neighbouring C", "isotope": "35Cl", "quadrupole_coupling_size_MHz": 71.8, "highest_NQR_line_MHz": 36.1}, "Cl2": {"Vzz_1e21_V_per_m2": 35.3, "asymmetry": 0.08, "Vzz_axis": "towards a neighbouring C", "isotope": "35Cl", "quadrupole_coupling_size_MHz": 69.7, "highest_NQR_line_MHz": 34.9}}}, "structure": {"cell": {"a": 7.65, "b": 7.99, "c": 13.688, "alpha": 100.44, "beta": 102.77, "gamma": 104.76}, "sites": [["C", "2i", 0.0101, 0.2055, 0.1494], ["C", "2i", 0.0162, 0.0153, 0.2681], ["C", "2i", 0.0819, 0.3793, 0.1325], ["C", "2i", 0.0897, 0.1784, 0.2457], ["C", "2i", 0.1356, 0.1175, 0.8024], ["C", "2i", 0.1432, 0.9293, 0.9228], ["C", "2i", 0.1665, 0.3879, 0.5644], ["C", "2i", 0.2139, 0.0873, 0.8969], ["C", "2i", 0.2163, 0.5132, 0.2066], ["C", "2i", 0.2347, 0.5469, 0.7322], ["C", "2i", 0.2744, 0.694, 0.1881], ["C", "2i", 0.3062, 0.4902, 0.3117], ["C", "2i", 0.3532, 0.3939, 0.575], ["C", "2i", 0.3802, 0.9208, 0.6264], ["C", "2i", 0.4234, 0.5619, 0.7494], ["C", "2i", 0.4887, 0.9894, 0.2663], ["C", "2i", 0.4843, 0.4832, 0.6696], ["H", "2i", 0.02, 0.4034, 0.0589], ["H", "2i", 0.0604, 0.3207, 0.491], ["H", "2i", 0.1321, 0.5748, 0.3766], ["H", "2i", 0.1931, 0.2421, 0.7836], ["H", "2i", 0.2049, 0.9061, 0.9964], ["H", "2i", 0.1836, 0.6054, 0.7936], ["H", "2i", 0.2581, 0.9696, 0.6137], ["H", "2i", 0.3314, 0.7763, 0.6156], ["H", "2i", 0.3642, 0.0339, 0.2514], ["H", "2i", 0.394, 0.3309, 0.5106], ["H", "2i", 0.4428, 0.9905, 0.7945], ["H", "2i", 0.453, 0.9478, 0.5682], ["H", "2i", 0.4781, 0.3656, 0.1759], ["O", "2i", 0.1905, 0.7402, 0.1167], ["O", "2i", 0.2368, 0.3007, 0.3172], ["O", "2i", 0.2718, 0.5944, 0.3911], ["O", "2i", 0.429, 0.8003, 0.2614], ["N", "2i", 0.1064, 0.4617, 0.6411], ["Cl", "2i", 0.1178, 0.9802, 0.3853], ["Cl", "2i", 0.411, 0.2537, 0.9808]], "relaxed_in": "r²SCAN+rVV10", "starting_structure": "a measured one from the Crystallography Open Database"}, "ground_state": {"method": "r²SCAN+rVV10", "program": "dft", "energy_above_hull_meV_per_atom": 294, "magnetic_order": "none"}, "notes_on_the_results": {"notes": ["By Löwdin's projections, Cl1's p orbital along the axis of Vzz holds 1.26 electrons, and the two across it 1.93 each on average; Cl2's p orbital along the axis of Vzz holds 1.27 electrons, and the two across it 1.94 each on average. These counts move charge from anions to cations, so they compare only between sites with like neighbours, and to about 0.03 electron. In our tests such counts followed large changes of a gradient, but not always those of about 10%.", "Where the asymmetry is near 1, Vzz's sign and axis say little.", "The remaining notes are on the crystal's structure and ground state.", "Its volume ends 7% smaller than in the measured structure from which it began. The calculation leaves out thermal and zero-point expansion."]}, "run_times": {"this_property": ["r²SCAN+rVV10 single point with electric field gradients (74 atoms, 64 k-points): 56 s on 16 vCPUs (Intel Xeon).", "r²SCAN+rVV10 single point (74 atoms, 64 k-points): 76 s on 16 vCPUs (Intel Xeon).", "Together these used 35 vCPU-minutes."]}}